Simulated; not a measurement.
{"formula": "Pd2Pt8Ge", "space_group": "C2/m", "property": "plasma frequency and Fermi velocity", "method": {"name": "r²SCAN", "program": "The DFT code and BoltzTraP2 26.3.1", "known_error": "In our tests on 28 metals, its plasma frequencies missed the measured ones by 13% in the median and were mostly too high, most of all in the magnets Fe and FeSn, at 1.7 and 2.6 times the measured."}, "notes": ["BoltzTraP2 interpolated the bands from 15940 irreducible k-points. The sums over the Fermi surface are at 300 K, without spin–orbit coupling. The plasma frequency is Drude's, unscreened. All electrons are taken to have one mean free path λ, which isn't calculated. Correlations that make electrons heavier are left out."], "values": {"plasma_frequency_eV": 3.4, "rms_fermi_velocity_1e5_m_per_s": 2.54, "resistivity_times_mean_free_path_1e-16_ohm_m2": 12.5, "lowest_plasma_frequency_eV": 3.18, "highest_plasma_frequency_eV": 3.54, "resistivity_times_mean_free_path_along_best_axis_1e-16_ohm_m2": 11.2, "resistivity_times_mean_free_path_along_worst_axis_1e-16_ohm_m2": 15.0}, "structure": {"cell": {"a": 14.064, "b": 3.991, "c": 6.17, "beta": 105.58}, "sites": [["Pd", "4i", 0.2761, 0, 0.3678], ["Pt", "4i", 0.089, 0, 0.4327], ["Pt", "4i", 0.1785, 0, 0.9091], ["Pt", "4i", 0.3654, 0, 0.827], ["Pt", "4i", 0.4545, 0, 0.2769], ["Ge", "2a", 0, 0, 0]], "relaxed_in": "r²SCAN", "starting_structure": "a calculated one from the Alexandria database"}, "ground_state": {"method": "r²SCAN", "program": "dft", "energy_above_hull_meV_per_atom": 58, "magnetic_order": "none"}, "notes_on_the_results": {"notes": ["The plasma frequency is 3.54 eV at 19° from the normal to the ab plane, 3.48 along b and 3.18 at 19° from a, with a root mean square of 3.40. On their own k-mesh, these sums have 1.04 states per eV and atom at the Fermi level.", "The resistivity times λ is 11.2 × 10⁻¹⁶ Ω m² along b, 12.0 at 15° from the normal to the ab plane and 15.0 at 15° from a, with a harmonic mean of 12.5."]}, "run_times": {"this_property": ["r²SCAN single point with band energies, 35 runs (11 atoms, 315 k-points): from 11 s (bands at 128 k-points) to 90 s (bands at 997 k-points) on 16 vCPUs, summing to 26 min.", "BoltzTraP2, band interpolation and Boltzmann transport, 4 runs (11 atoms, 9 bands): from 5 s (128 irreducible k-points) to 59 s (2,740 irreducible k-points) on 4 vCPUs (AMD EPYC), summing to 79 s.", "BoltzTraP2, band interpolation and Boltzmann transport, 2 runs (11 atoms, 9 bands): 2.2 min (7,352 irreducible k-points) and 13 min (15,940 irreducible k-points) on 32 vCPUs (AMD EPYC).", "Together these used 15 vCPU-hours."]}}